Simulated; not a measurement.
{"material": "amorphous SiO₂/largely crystalline HfO₂ with an oxide layer of 75% Ga and 25% Nd", "family": "dipole layers between amorphous silica and largely crystalline hafnia", "design": {"dopant": "Ga", "codopant": "Nd", "share": 25}, "added_cations_1e14_per_cm2": {"Ga": 5.44, "Nd": 1.81}, "method": "Learned potentials made this structure. NEP89 quenched the two films, and PET-MAD relaxed them, and then, with every mass set to 25 u, melted the middle of the stack at 5000 K, held it at 3200 K for 4.5 ps, cooled it to 1400 K in 9 ps and then to 100 K, and relaxed it. r²SCAN in our DFT code at 500 eV (PAW, Γ point, dipole correction) then relaxed it for up to 12 steps, towards 0.12 eV/Å. Atoms tagged 0 stayed where the potentials put them, and those tagged 2 moved as one body. The undoped stacks' and crystalline oxides' values were calculated beforehand in our DFT code, with the same PAW files. A threshold shift is the vacuum step of a blank, which is the same stack with a layer of HfO₂, less this stack's. The learned potential is poor for open 4f shells, so it melted La in place of Nd, and only the DFT relaxation tells the two apart. There Nd is trivalent, with its 4f electrons held in the core, so their levels are left out of the gap.", "check_against_measurements": "This method missed its check: for six elements, differences between mean shifts were 0.32 V off, where 0.25 was allowed and predicting no change gives 0.44. That supports a large change's direction, and not its size. The other quantities are unchecked. No measured shift was compared for Ga. No measured shift was compared for Nd.", "limits": "There is no silicon channel, gate metal or fixed charge, and the layer was put at the interface by hand. The potentials have no explicit long-range electrostatics. PET-MAD's energies favour large dipoles more than r²SCAN's do, so it probably exaggerates differences between layers. The slab's free faces can set its gap. The melt's height is fixed by an assumed volume for each oxide, which the added thickness mostly repeats.", "note": "This is one small glass. Its step scatters from glass to glass by 0.6 to 1.2 V, depending on the layer, so only the mean of many is a prediction. A state's shares are as our DFT code divides it among the atoms, and another division would give other shares.", "caution": "Some of these results are doubtful; see the notes after them.", "zero_of_the_shifts": "The blank only adds HfO₂ to HfO₂, which should shift nothing, yet its vacuum step lies 0.26 ± 0.05 V from that of the stack with no layer, for an unknown cause. So the zero of these shifts is unsure by about that much, and those from the blank were mostly more negative than the measured ones. This layer's mean shift is negative from the blank and positive from the stack with no layer, so the calculation doesn't show which way it moves a threshold.", "threshold_shift_of_all_cells_V": {"mean": -0.177, "standard_error": 0.075, "cells": 128, "mean_from_the_stack_with_no_layer": 0.088}, "r2SCAN": {"vacuum_step_hafnia_less_silica_eV": -2.16, "slab_gap_eV": 3.924, "highest_filled_state_shares": {"O": 0.95, "Si": 0.02, "Hf": 0.0, "Ga": 0.02, "Nd": 0.01}, "lowest_empty_state_shares": {"O": 0.44, "Si": 0.0, "Hf": 0.47, "Ga": 0.07, "Nd": 0.01}, "threshold_shift_V": 0.32, "largest_force_left_eV_per_angstrom": 0.089, "dopants": {"Ga": {"effective_coordination_number": 4.16, "oxygen_bond_angstrom": 1.867, "share_of_its_oxygens_on_Si": 0.64, "share_of_its_oxygens_on_Hf": 0.41}, "Nd": {"effective_coordination_number": 5.14, "oxygen_bond_angstrom": 2.409, "share_of_its_oxygens_on_Si": 0.73, "share_of_its_oxygens_on_Hf": 0.45}}, "Si_O_Si_bridges": 37, "oxygens_on_one_Si": 22, "O_O_bonds": 0}, "structure_from_the_learned_potentials": {"cell_angstrom": [10.5, 10.5, 29.0], "elements": "O Si O Si O O Si Si O Si O Si O O O O Si O O O O Si Si O O O Si O O O O O Si O O O O Si O O O O Si O O Si Si Si O O O Si O O Si O O O O O O Si Si O O O O O Si Si Si Si O Hf O O Hf O O O Hf Hf O O O Hf O Hf O Hf O O Hf O O O O Hf O O O O O Hf Hf O O Hf Hf O O Hf Hf O Hf O O Hf O O O O O O O O Hf O Hf O Hf O O O O O O Hf O O O Hf Hf Hf O O O Ga O Ga Ga O O Nd O O O Nd O Ga O Ga O Ga", "tags": "00111000011111000101011110011001010101110110101111110011011000000000001111222222211212111121222212111111212122222222212111122221112212121111211111111111111111111111", "positions_angstrom": [[10.264, 2.8, 5.571], [2.263, 7.018, 7.115], [4.028, 8.716, 16.151], [8.897, 1.216, 10.895], [1.785, 6.04, 10.962], [3.798, 2.827, 8.36], [10.419, 5.594, 7.61], [8.931, 3.667, 6.079], [3.517, 6.931, 6.112], [5.408, 7.661, 11.07], [4.935, 1.102, 10.291], [4.427, 2.605, 9.862], [3.837, 7.73, 10.827], [6.039, 9.079, 10.657], [2.628, 7.058, 8.695], [5.298, 7.05, 7.936], [6.586, 6.3, 8.528], [6.77, 10.16, 13.566], [7.691, 7.498, 8.593], [8.86, 6.626, 10.883], [1.378, 5.684, 6.932], [8.206, 0.355, 13.624], [4.451, 2.361, 14.872], [9.142, 2.598, 10.092], [10.353, 0.461, 10.816], [4.754, 1.205, 6.419], [3.985, 2.627, 6.756], [7.605, 0.559, 10.173], [9.435, 9.802, 13.834], [5.816, 10.239, 8.389], [1.142, 0.468, 6.201], [1.259, 7.79, 16.301], [9.658, 3.0, 8.641], [4.531, 4.725, 12.44], [2.437, 2.69, 6.207], [2.163, 4.109, 13.241], [10.167, 6.987, 8.387], [8.579, 5.925, 12.377], [5.697, 3.577, 10.003], [3.9, 2.288, 13.361], [7.506, 3.908, 5.293], [1.404, 8.615, 10.707], [6.102, 0.023, 9.934], [3.308, 9.922, 7.511], [7.516, 4.752, 12.2], [5.055, 7.336, 6.348], [0.353, 9.641, 10.021], [9.046, 7.442, 9.496], [6.06, 6.298, 10.16], [8.843, 3.718, 15.557], [9.414, 8.943, 9.839], [2.88, 7.575, 16.358], [1.452, 8.335, 6.607], [1.031, 9.946, 8.607], [2.378, 7.36, 10.278], [3.222, 2.982, 10.913], [5.306, 8.948, 6.125], [0.786, 4.42, 16.215], [5.746, 7.301, 12.568], [5.923, 6.235, 5.483], [10.247, 4.506, 8.793], [1.723, 9.815, 7.186], [6.281, 4.722, 6.054], [6.855, 5.044, 7.544], [4.933, 3.802, 6.126], [8.547, 2.899, 7.462], [9.44, 5.187, 6.389], [0.447, 2.175, 8.056], [0.943, 2.064, 6.486], [4.836, 10.209, 7.083], [3.468, 3.527, 12.42], [10.278, 3.084, 15.962], [8.256, 6.906, 13.671], [0.762, 8.951, 18.116], [0.842, 6.242, 23.643], [0.836, 8.684, 23.705], [9.591, 2.296, 23.282], [2.587, 6.292, 21.685], [4.337, 6.241, 23.642], [2.588, 1.044, 21.701], [2.587, 7.538, 23.274], [4.335, 3.979, 18.024], [9.604, 7.668, 17.887], [9.588, 9.016, 21.892], [4.398, 7.714, 19.865], [6.09, 2.296, 23.282], [4.341, 10.461, 19.98], [6.254, 1.268, 19.484], [6.008, 2.639, 14.802], [2.654, 6.482, 19.648], [6.085, 6.296, 21.684], [0.914, 10.372, 19.959], [0.841, 4.879, 22.167], [2.588, 3.762, 21.885], [7.839, 8.684, 23.707], [0.839, 3.441, 23.701], [7.824, 10.397, 20.027], [9.588, 7.54, 23.275], [6.758, 2.638, 17.586], [2.588, 5.002, 18.196], [7.855, 7.635, 19.757], [1.402, 6.305, 14.236], [4.507, 2.43, 19.276], [9.564, 6.464, 19.57], [4.338, 10.131, 22.183], [3.49, 6.176, 15.871], [9.591, 6.292, 21.688], [0.842, 3.888, 18.434], [7.84, 10.132, 22.185], [6.09, 3.767, 21.888], [7.84, 0.999, 23.66], [2.589, 2.294, 23.283], [0.838, 10.131, 22.184], [9.592, 3.762, 21.883], [7.842, 4.878, 22.164], [0.842, 0.997, 23.659], [4.337, 8.682, 23.703], [9.65, 1.181, 19.58], [4.34, 0.996, 23.658], [8.021, 2.423, 19.693], [4.341, 5.131, 19.975], [0.87, 7.615, 19.685], [2.372, 2.435, 17.843], [6.09, 9.02, 21.895], [7.842, 3.441, 23.698], [6.089, 1.048, 21.701], [6.088, 7.538, 23.274], [3.875, 1.004, 15.563], [7.824, 8.998, 18.235], [6.153, 10.378, 18.042], [4.338, 4.878, 22.166], [2.588, 9.017, 21.892], [7.753, 5.164, 20.074], [9.59, 1.043, 21.702], [0.831, 5.152, 20.048], [7.837, 6.244, 23.638], [6.076, 7.834, 17.939], [2.598, 1.191, 19.573], [3.722, 3.575, 15.802], [0.814, 2.417, 19.838], [4.338, 3.439, 23.699], [6.07, 6.498, 19.567], [2.072, 1.106, 16.314], [4.481, 9.103, 18.294], [2.826, 7.756, 18.042], [8.373, 1.08, 15.18], [10.124, 2.407, 17.486], [1.175, 5.577, 12.556], [0.66, 10.185, 16.302], [2.414, 4.888, 15.076], [5.973, 4.723, 11.368], [9.946, 5.208, 12.866], [9.536, 10.221, 18.182], [6.276, 8.23, 14.514], [9.435, 4.862, 18.236], [8.128, 8.866, 16.173], [2.61, 10.35, 18.002], [9.902, 6.495, 15.339], [8.515, 1.433, 12.452], [7.421, 2.528, 15.853], [6.068, 5.03, 18.086], [9.468, 10.059, 15.656], [0.769, 2.118, 15.143], [7.743, 3.967, 18.592]]}, "structure_after_r2SCAN": {"cell_angstrom": [10.5, 10.5, 29.0], "elements": "O Si O Si O O Si Si O Si O Si O O O O Si O O O O Si Si O O O Si O O O O O Si O O O O Si O O O O Si O O Si Si Si O O O Si O O Si O O O O O O Si Si O O O O O Si Si Si Si O Hf O O Hf O O O Hf Hf O O O Hf O Hf O Hf O O Hf O O O O Hf O O O O O Hf Hf O O Hf Hf O O Hf Hf O Hf O O Hf O O O O O O O O Hf O Hf O Hf O O O O O O Hf O O O Hf Hf Hf O O O Ga O Ga Ga O O Nd O O O Nd O Ga O Ga O Ga", "tags": "00111000011111000101011110011001010101110110101111110011011000000000001111222222211212111121222212111111212122222222212111122221112212121111211111111111111111111111", "positions_angstrom": [[10.264, 2.8, 5.571], [2.263, 7.018, 7.115], [4.573, 8.491, 15.869], [8.951, 1.181, 10.854], [1.836, 5.951, 10.879], [3.798, 2.827, 8.36], [10.419, 5.594, 7.61], [8.931, 3.667, 6.079], [3.517, 6.931, 6.112], [5.461, 7.616, 11.098], [4.999, 1.084, 10.293], [4.508, 2.573, 9.811], [3.88, 7.631, 10.892], [6.04, 9.045, 10.653], [2.628, 7.058, 8.695], [5.298, 7.05, 7.936], [6.586, 6.3, 8.528], [7.095, 9.974, 13.555], [7.691, 7.498, 8.593], [8.926, 6.554, 10.873], [1.378, 5.684, 6.932], [8.51, 0.189, 13.505], [4.982, 2.199, 14.655], [9.14, 2.585, 10.085], [10.416, 0.455, 10.769], [4.754, 1.205, 6.419], [3.985, 2.627, 6.756], [7.653, 0.497, 10.167], [9.799, 9.69, 13.494], [5.816, 10.239, 8.389], [1.142, 0.468, 6.201], [1.808, 7.528, 16.123], [9.658, 3.0, 8.641], [4.652, 4.646, 12.409], [2.437, 2.69, 6.207], [2.356, 3.851, 13.192], [10.167, 6.987, 8.387], [8.759, 5.777, 12.337], [5.775, 3.544, 9.964], [4.291, 2.151, 13.202], [7.506, 3.908, 5.293], [1.466, 8.578, 10.703], [6.141, -0.014, 9.929], [3.308, 9.922, 7.511], [7.645, 4.652, 12.166], [5.055, 7.336, 6.348], [0.398, 9.6, 10.028], [9.055, 7.416, 9.5], [6.094, 6.264, 10.156], [9.37, 3.497, 15.39], [9.453, 8.894, 9.906], [3.429, 7.339, 16.082], [1.452, 8.335, 6.607], [1.031, 9.946, 8.607], [2.427, 7.313, 10.28], [3.304, 2.919, 10.865], [5.306, 8.948, 6.125], [1.306, 4.154, 16.027], [5.905, 7.222, 12.558], [5.923, 6.235, 5.483], [10.247, 4.506, 8.793], [1.723, 9.815, 7.186], [6.281, 4.722, 6.054], [6.855, 5.044, 7.544], [4.933, 3.802, 6.126], [8.547, 2.899, 7.462], [9.44, 5.187, 6.389], [0.447, 2.175, 8.056], [0.943, 2.064, 6.486], [4.836, 10.209, 7.083], [3.677, 3.377, 12.352], [10.798, 2.82, 15.769], [8.525, 6.701, 13.694], [1.324, 8.706, 17.833], [1.46, 6.0, 23.356], [1.455, 8.442, 23.418], [10.21, 2.054, 22.995], [3.206, 6.05, 21.397], [4.956, 5.999, 23.354], [3.207, 0.802, 21.413], [3.206, 7.296, 22.986], [4.989, 3.717, 17.738], [10.167, 7.391, 17.615], [10.207, 8.774, 21.604], [5.011, 7.477, 19.608], [6.709, 2.054, 22.995], [4.941, 10.206, 19.691], [6.839, 1.022, 19.189], [6.535, 2.488, 14.526], [3.266, 6.212, 19.354], [6.704, 6.054, 21.396], [1.513, 10.126, 19.684], [1.459, 4.637, 21.879], [3.207, 3.52, 21.598], [8.458, 8.442, 23.419], [1.458, 3.199, 23.414], [8.421, 10.162, 19.737], [10.207, 7.298, 22.988], [7.218, 2.429, 17.353], [3.21, 4.711, 17.927], [8.452, 7.395, 19.483], [1.7, 6.094, 14.096], [5.064, 2.165, 18.997], [10.166, 6.215, 19.29], [4.957, 9.889, 21.895], [4.003, 5.965, 15.514], [10.21, 6.05, 21.4], [1.455, 3.624, 18.186], [8.459, 9.89, 21.898], [6.709, 3.525, 21.6], [8.459, 0.757, 23.372], [3.208, 2.052, 22.996], [1.457, 9.889, 21.896], [10.211, 3.52, 21.596], [8.461, 4.636, 21.877], [1.461, 0.755, 23.372], [4.956, 8.44, 23.416], [10.251, 0.95, 19.285], [4.959, 0.754, 23.371], [8.607, 2.18, 19.394], [4.978, 4.883, 19.688], [1.485, 7.354, 19.374], [2.889, 2.123, 17.559], [6.709, 8.778, 21.608], [8.461, 3.199, 23.41], [6.708, 0.806, 21.413], [6.707, 7.296, 22.986], [4.484, 0.814, 15.352], [8.421, 8.754, 17.954], [6.747, 10.131, 17.756], [4.957, 4.636, 21.879], [3.206, 8.775, 21.604], [8.351, 4.916, 19.798], [10.208, 0.801, 21.414], [1.447, 4.912, 19.768], [8.456, 6.002, 23.35], [6.67, 7.593, 17.633], [3.184, 0.925, 19.28], [4.291, 3.387, 15.628], [1.42, 2.172, 19.606], [4.957, 3.197, 23.412], [6.675, 6.271, 19.282], [2.643, 0.818, 16.02], [5.07, 8.85, 18.032], [3.502, 7.444, 17.756], [8.838, 0.834, 15.07], [10.646, 2.151, 17.297], [1.374, 5.339, 12.458], [1.207, 9.907, 15.981], [2.828, 4.707, 14.88], [6.098, 4.686, 11.329], [10.135, 5.04, 12.785], [10.14, 9.956, 17.926], [6.677, 8.036, 14.472], [10.028, 4.618, 17.975], [8.753, 8.581, 15.905], [3.178, 10.06, 17.712], [10.269, 6.222, 15.225], [8.628, 1.384, 12.424], [7.916, 2.331, 15.617], [6.688, 4.831, 17.78], [10.031, 9.808, 15.302], [1.275, 1.85, 14.949], [8.332, 3.731, 18.318]]}, "notes_on_the_results": {"known_limit": "Where our DFT code holds a lanthanide's 4f shell in the core, it uses pslibrary's PAW files with an added f projector. That projector was set by agreement with VASP, so a repeat in VASP isn't wholly independent. "}, "run_times": ["melt and quench of 2 cells with the learned potential PET-MAD, 64 runs (164 atoms): 2,640 to 5,559 s each on 4 vCPUs (AMD EPYC, Intel Xeon).", "r²SCAN relaxation in our DFT code, 128 runs (164 atoms): 117 to 1,167 s each on 16 vCPUs (AMD EPYC, Intel Xeon).", "HSE06 single point in our DFT code, 4 runs (164 atoms): 481 to 775 s each on 16 vCPUs (AMD EPYC, Intel Xeon)."]}